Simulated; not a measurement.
{"series": "Core levels after adsorption of HF on metals with adsorbed O", "what_changes": "the metal, with its usual cover of O", "about": "These values are gathered from the members' own records, and the series may have further members that aren't given here. A pair of members is compared in the methods that have both. The methods disagree on it if two put it in opposite orders, each by more than any stated margin, and it's otherwise too close to tell if one is within that margin. Signs are counted likewise. A percentage is null where the mean size is within the margin. Agreement between methods doesn't show that they're right.", "quantities": [{"quantity": "F 1s binding energy from the Fermi level, in eV", "methods_and_checks": ["Plane-wave PAW DFT in VASP 6.6.1, as the difference of total energies with and without a core hole, corrected on a surface for the hole's periodic images. Each functional takes the same structure, which r²SCAN+rVV10 in our DFT code relaxed, mostly from a learned potential's proposal. Each element's binding energies are tied to one measured line, so the functionals' agreement on their size shows little, and it's their changes between members that test them. The runs have a frozen core, and on our test molecules r²SCAN's 2p shifts of Al, Si, P and S were on average 6 to 7% larger than all-electron PySCF's, by up to 0.6 eV, and some metals' were off by as large a share or more. A small shift whose initial- and final-state parts nearly cancel can be off by a larger one. A member with unlike atoms of an element gives the sort that its note names. Unless the quantity names an element, that atom can be of another element from one member to the next, as the one that binds comes first. Outside metals each face has its own zero, its vacuum level, so a change of binding energy between faces includes that of their potentials, and spectra wouldn't show it as it stands. Members can differ in their site and coverage, and their own records have the known errors."], "members": [{"member": "Mo(110), with half a layer of O in threefold hollows (2×1)", "note": "1s of F in HF, bonded to H, and to Mo of the surface; its sort is unchecked against measurements", "r²SCAN": 686.08, "RPBE": 686.02, "PBEsol": 685.97}, {"member": "Ru(0001), with a quarter layer of O in hcp hollows (2×2)", "note": "1s of F in HF, bonded to H, and to Ru of the surface; its sort is unchecked against measurements", "r²SCAN": 686.45, "RPBE": 686.36, "PBEsol": 686.26}], "agreement": {"margin": 0.1, "all methods": {"on_each_member's_sign": {"agree": 2, "disagree": 0}, "on_each_pair's_order": {"agree": 1, "disagree": 0}}, "RPBE against r²SCAN": {"on_each_member's_sign": {"agree": 2, "disagree": 0}, "on_each_pair's_order": {"agree": 1, "disagree": 0}, "mean_difference": -0.075, "mean_absolute_difference_as_percent_of_the_mean_size": 0.0, "mean_absolute_difference_in_changes_between_members_as_percent_of_their_mean_size": 8.1}, "PBEsol against r²SCAN": {"on_each_member's_sign": {"agree": 2, "disagree": 0}, "on_each_pair's_order": {"agree": 1, "disagree": 0}, "mean_difference": -0.15, "mean_absolute_difference_as_percent_of_the_mean_size": 0.0, "mean_absolute_difference_in_changes_between_members_as_percent_of_their_mean_size": 21.6}}}, {"quantity": "shift from free HF's F bonded to H, in eV", "methods_and_checks": ["Plane-wave PAW DFT in VASP 6.6.1, as the difference of total energies with and without a core hole, corrected on a surface for the hole's periodic images. Each functional takes the same structure, which r²SCAN+rVV10 in our DFT code relaxed, mostly from a learned potential's proposal. Each element's binding energies are tied to one measured line, so the functionals' agreement on their size shows little, and it's their changes between members that test them. The runs have a frozen core, and on our test molecules r²SCAN's 2p shifts of Al, Si, P and S were on average 6 to 7% larger than all-electron PySCF's, by up to 0.6 eV, and some metals' were off by as large a share or more. A small shift whose initial- and final-state parts nearly cancel can be off by a larger one. A member with unlike atoms of an element gives the sort that its note names. Unless the quantity names an element, that atom can be of another element from one member to the next, as the one that binds comes first. Outside metals each face has its own zero, its vacuum level, so a change of binding energy between faces includes that of their potentials, and spectra wouldn't show it as it stands. Members can differ in their site and coverage, and their own records have the known errors."], "members": [{"member": "Mo(110), with half a layer of O in threefold hollows (2×1)", "note": "1s of F in HF, bonded to H, and to Mo of the surface; counted from free HF's F bonded to H; its sort is unchecked against measurements", "r²SCAN": -3.13, "RPBE": -3.38, "PBEsol": -3.19}, {"member": "Ru(0001), with a quarter layer of O in hcp hollows (2×2)", "note": "1s of F in HF, bonded to H, and to Ru of the surface; counted from free HF's F bonded to H; its sort is unchecked against measurements", "r²SCAN": -2.65, "RPBE": -2.93, "PBEsol": -2.75}], "agreement": {"margin": 0.1, "all methods": {"on_each_member's_sign": {"agree": 2, "disagree": 0}, "on_each_pair's_order": {"agree": 1, "disagree": 0}}, "RPBE against r²SCAN": {"on_each_member's_sign": {"agree": 2, "disagree": 0}, "on_each_pair's_order": {"agree": 1, "disagree": 0}, "mean_difference": -0.265, "mean_absolute_difference_as_percent_of_the_mean_size": 9.2, "mean_absolute_difference_in_changes_between_members_as_percent_of_their_mean_size": 6.3}, "PBEsol against r²SCAN": {"on_each_member's_sign": {"agree": 2, "disagree": 0}, "on_each_pair's_order": {"agree": 1, "disagree": 0}, "mean_difference": -0.08, "mean_absolute_difference_as_percent_of_the_mean_size": 2.8, "mean_absolute_difference_in_changes_between_members_as_percent_of_their_mean_size": 8.3}}}, {"quantity": "shift from the substrate's own line, of a surface atom that the species has changed, in eV", "methods_and_checks": ["Plane-wave PAW DFT in VASP 6.6.1, as the difference of total energies with and without a core hole, corrected on a surface for the hole's periodic images. Each functional takes the same structure, which r²SCAN+rVV10 in our DFT code relaxed, mostly from a learned potential's proposal. Each element's binding energies are tied to one measured line, so the functionals' agreement on their size shows little, and it's their changes between members that test them. The runs have a frozen core, and on our test molecules r²SCAN's 2p shifts of Al, Si, P and S were on average 6 to 7% larger than all-electron PySCF's, by up to 0.6 eV, and some metals' were off by as large a share or more. A small shift whose initial- and final-state parts nearly cancel can be off by a larger one. A member with unlike atoms of an element gives the sort that its note names. Unless the quantity names an element, that atom can be of another element from one member to the next, as the one that binds comes first. Outside metals each face has its own zero, its vacuum level, so a change of binding energy between faces includes that of their potentials, and spectra wouldn't show it as it stands. Members can differ in their site and coverage, and their own records have the known errors."], "members": [{"member": "Mo(110), with half a layer of O in threefold hollows (2×1)", "note": "3d5/2 of surface Mo bonded to O and 10 Mo, and to F of the species; its sort is unchecked against measurements", "r²SCAN": 0.18, "RPBE": 0.13, "PBEsol": 0.14}, {"member": "Ru(0001), with a quarter layer of O in hcp hollows (2×2)", "note": "3d5/2 of surface Ru bonded to 9 Ru, and to F of the species; its sort is unchecked against measurements", "r²SCAN": -0.4, "RPBE": -0.38, "PBEsol": -0.35}], "agreement": {"margin": 0.1, "all methods": {"on_each_member's_sign": {"agree": 2, "disagree": 0}, "on_each_pair's_order": {"agree": 1, "disagree": 0}}, "RPBE against r²SCAN": {"on_each_member's_sign": {"agree": 2, "disagree": 0}, "on_each_pair's_order": {"agree": 1, "disagree": 0}, "mean_difference": -0.015, "mean_absolute_difference_as_percent_of_the_mean_size": 12.1, "mean_absolute_difference_in_changes_between_members_as_percent_of_their_mean_size": 12.1}, "PBEsol against r²SCAN": {"on_each_member's_sign": {"agree": 2, "disagree": 0}, "on_each_pair's_order": {"agree": 1, "disagree": 0}, "mean_difference": 0.005, "mean_absolute_difference_as_percent_of_the_mean_size": 15.5, "mean_absolute_difference_in_changes_between_members_as_percent_of_their_mean_size": 15.5}}}]}